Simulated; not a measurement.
{"formula": "SiSe2", "space_group": "P2_1/c", "property": "effective masses", "method": {"name": "r²SCAN+rVV10 without spin–orbit coupling or phonons, as the bare bands' conductivity masses, averaged over each edge's carriers at 300 K", "program": "The DFT code and BoltzTraP2 26.3.1"}, "notes": ["The layers lie in the bc plane.", "A carrier's mass is the harmonic mean over directions.", "The distance to the next band is the least at one k-point, among the states within 0.1 eV of the edge.", "Coordinates of k are in the reciprocal axes of the conventional cell.", "The remaining notes are on the crystal's structure and ground state.", "The gap in r²SCAN+rVV10 is typically 20 to 30% too narrow, by our tests."], "caution": "Some of these results are doubtful; see the notes after them.", "values": {"electron_mass_mₑ": 1.4, "electron_masses_by_direction_mₑ": {"at 37° from c": 1.1, "at 37° from the normal to the bc plane": 1.6, "along b": 1.7}, "electron_mass_within_layers_mₑ": 1.4, "electron_density_of_states_mass_mₑ": 2.1, "effective_density_of_conduction_states_at_300_K_per_cm3": 7.8e+19, "conduction_bottom_at": "near k = (0.4, 0, −0.47)", "distance_to_the_next_conduction_band_eV": 0.0, "hole_mass_mₑ": 4.4, "hole_masses_by_direction_mₑ": {"at 2° from c": 3.3, "along b": 4.7, "at 2° from the normal to the bc plane": 6.1}, "hole_mass_within_layers_mₑ": 3.9, "hole_density_of_states_mass_mₑ": 6.6, "effective_density_of_valence_states_at_300_K_per_cm3": 4.2e+20, "valence_top_at": "near k = (0.4, 0, −0.47)", "distance_to_the_next_valence_band_eV": 0.0}, "structure": {"cell": {"a": 6.303, "b": 16.983, "c": 6.173, "beta": 100.23}, "sites": [["Si", "4e", 0.1231, 0.0644, 0.1221], ["Si", "4e", 0.3649, 0.1951, 0.3578], ["Se", "4e", 0.0084, 0.0488, 0.7525], ["Se", "4e", -0.0024, 0.681, 0.2583], ["Se", "4e", 0.4929, 0.1918, 0.7288], ["Se", "4e", 0.4856, 0.0778, 0.2434]], "relaxed_in": "r²SCAN+rVV10", "starting_structure": "a calculated one from the Materials Cloud three-dimensional crystals database, as copied in the data set Massive Atomic Diversity"}, "ground_state": {"method": "r²SCAN+rVV10", "program": "dft", "energy_above_hull_meV_per_atom": 0, "magnetic_order": "none"}, "notes_on_the_results": {"on_the_method": {"known_error": "We have no test on bands as narrow as its holes', whose masses depend strongly on the functional, and whose real carriers often hop as small polarons, while in our tests the electrons' masses of 12 semiconductors were 8% off HSE06's."}}, "run_times": {"this_property": ["r²SCAN+rVV10 single point with band energies, 6 runs (24 atoms, 16 k-points): from 22 s (bands at 39 k-points) to 3.1 min (bands at 320 k-points) on 16 vCPUs, summing to 9.4 min.", "r²SCAN+rVV10 single point with band energies (24 atoms, 16 k-points, bands at 2 k-points): 33 s on 4 vCPUs (AMD EPYC).", "BoltzTraP2, band interpolation and Boltzmann transport (24 atoms, 11 bands, 613 irreducible k-points): 18 s on 4 vCPUs (Intel Xeon).", "Together these used 2.6 vCPU-hours."]}}